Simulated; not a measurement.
{"formula": "RbKCrO3", "space_group": "P-1", "property": "refractive index and optical absorption", "method": {"name": "r²SCAN+U by independent particles, moved to HSE06's gap, without excitons, local fields, phonons or spin–orbit coupling", "program": "dft", "known_error": "We have no test on magnets, and in our tests on 54 other crystals with direct gaps over 1.2 eV, it missed the refractive index measured below the gap by 3% on average."}, "notes": ["In a magnet one shift for all transitions is crude, and those within an ion's own shell, which colour many such crystals, are missing.", "The onsets share the error of HSE06's gap. In our tests on 44 magnetic insulators of 3d metals, HSE06 missed the measured gap, mostly an edge of absorption, by 0.7 eV on average, and was usually too wide.", "Coordinates of k are in the reciprocal axes of the conventional cell.", "The remaining notes are on the crystal's structure and ground state.", "In our tests on oxides, the gap in r²SCAN with a U missed measured ones by 0.5 eV on average, and was about as often too wide as too narrow.", "r²SCAN+U can choose the wrong magnetic order, or give one to a crystal that really has none."], "caution": "The crystal's structure or ground state is in some doubt; see the notes after the results.", "values": {"refractive_index_at_long_wavelengths": 1.82, "electronic_permittivity": 3.33, "refractive_index_at_589_nm": 1.86, "refractive_index_at_589_nm_by_polarisation": {"at 26° from b": 1.76, "at 39° from c": 1.9, "at 32° from a": 1.92}, "birefringence_at_long_wavelengths": 0.144, "birefringence_at_589_nm": 0.162, "abbe_number": 29, "onset_of_direct_absorption_at_1_per_μm_eV": 3.89, "onset_above_band_gap_eV": 0.5, "onset_of_direct_absorption_at_10_per_μm_eV": 4.62, "direct_absorption_at_589_nm_per_μm": 0, "efficiency_of_an_ideal_solar_cell_0.5_μm_thick_by_direct_absorption_percent": 0.5}, "structure": {"cell": {"a": 5.434, "b": 6.123, "c": 6.291, "alpha": 69.55, "beta": 85.44, "gamma": 81.8}, "sites": [["Rb", "2i", 0.2332, 0.2044, 0.4869], ["K", "2i", 0.2887, 0.5281, 0.81], ["Cr", "2i", 0.2524, 0.9362, 0.0818], ["O", "2i", 0.0181, 0.1878, 0.027], ["O", "2i", 0.2707, 0.7299, 0.3557], ["O", "2i", 0.481, 0.881, 0.8772]], "relaxed_in": "r²SCAN+U (U = 1 eV on Cr)", "starting_structure": "a calculated one from the Open Quantum Materials Database"}, "ground_state": {"method": "r²SCAN+U", "program": "dft", "energy_above_hull_meV_per_atom": 19, "magnetic_order": "ferromagnetic", "kind_of_order_is_decided_in_this_method": false}, "notes_on_the_results": {"notes": ["Every transition is moved up by 1.63 eV, which makes the least direct gap 3.43 eV, as in HSE06. The band gap in HSE06 is 3.38 eV, and without phonons nothing is absorbed between the two.", "The transition across r²SCAN+U's least direct gap, at the zone-boundary point k = (0, 0.5, 0.5), is forbidden or nearly so: its Kane energy 2|p|²/m is under 0.01 eV. No transition at that point up to 3.0 eV higher has a mean Kane energy of 1 eV.", "Direct absorption that is under 1 per μm, but can still matter in a thick piece, begins at the least direct gap of 3.43 eV.", "Some polarisation reaches 1 per μm at 3.86 eV, and at 4.03 eV all of them do, a spread of 0.17 eV. The first polarisation lies at 9° from b and the last at 37° from c, 58° apart.", "Up to 10 eV, the mean ε₂, smoothed by 0.1 eV, has 5 peaks, of which the lowest in energy and the most prominent are 0.43 at 4.2 eV, 3.3 at 6.2 eV, 4.9 at 7.4 eV and 4.3 at 8.1 eV.", "The remaining notes are on the crystal's structure and ground state.", "The magnetic order is undecided, since the lowest states are too close to rank with confidence.", "The gap depends on the order: in r²SCAN+U and on the same k-points, another state, with opposed spins and no net moment, has a gap that is 0.05 eV wider."]}, "run_times": {"this_property": ["HSE06 single point with band energies (12 atoms, 45 k-points, bands at 7 k-points, spin-polarised): 36 s on 16 vCPUs (Intel Xeon).", "r²SCAN+U single point with independent-particle optics (12 atoms, 216 k-points, 103 bands, k·p interpolation between the k-points, spin-polarised): 31 s on 16 vCPUs (AMD EPYC).", "r²SCAN+U single point with independent-particle optics (12 atoms, 216 k-points, 1 k-point for the optics, 29 empty bands, spin-polarised): 33 s on 16 vCPUs (AMD EPYC).", "Together these used 27 vCPU-minutes."]}}